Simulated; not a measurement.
{"formula": "Mg2Ag8In", "space_group": "Imm2", "property": "orbital make-up of the electronic states", "method": {"name": "r²SCAN, with Löwdin's projections of the states", "program": "our DFT code", "known_error": "In our tests on 61 crystals, our DFT code and VASP agreed within 0.05 eV on a centre and 1 point on a share nine times in ten, but another choice of orbitals often changes a share by 10 to 60% of itself, and typically moves a centre by 0.1 eV, or by 0.3 for an early metal's d and 0.7 for a metal's p."}, "notes": ["Our DFT code projects the states on free atoms' orbitals, made orthogonal by Löwdin's method, and our own script averages over energy, so counts and shares are approximate.", "A shell's centre is the mean energy of the middle 80% of its filled states, over all its element's atoms, and its marks are the means around their 10% and 90% points. Its count includes its share of the bonds, so a formally empty shell has one too.", "Energies are from the Fermi level, and states are counted down to −12 eV, or −17 for In 5s and In 5p. A shell may have gaps between its marks, so its centre is a mean and needn't be a level. Weight in a distant band can pull a mark far out, and the centre too.", "Densities of states are of both spins, and are converged to about 5%, except beside narrow peaks and in dips. Those at the Fermi level are averaged over about 0.1 eV, so beside a steep edge they take in its tail.", "These states are calculated without spin–orbit coupling, which would split In 5p."], "caution": "Some of these results are doubtful; see the notes after them.", "values": {"filled_shells": {"Ag 4d": {"electrons_per_atom": 9.9, "centre_eV": -5.03, "lower_mark_eV": -6.2, "upper_mark_eV": -3.9}, "In 5s": {"electrons_per_atom": 1.5, "centre_eV": -5.68, "lower_mark_eV": -8.0, "upper_mark_eV": -1.3}, "In 5p": {"electrons_per_atom": 2.7, "centre_eV": -2.86, "lower_mark_eV": -6.2, "upper_mark_eV": -0.4}}, "states_at_the_fermi_level_per_eV_per_atom": 0.28, "mean_states_per_eV_per_atom_in_ranges_from_the_fermi_level": {"−1.5 to 0 eV": 0.29, "−0.3 to 0 eV": 0.29, "0 to 0.3 eV": 0.27, "0 to 1.5 eV": 0.26}, "shares_at_the_fermi_level_percent": {"In 5p": 22, "Ag 4d": 10, "In 5s": 3, "the rest": 65}, "states_at_the_fermi_level_per_eV_per_atom_of_its_element": {"Ag 4d": 0.037, "In 5s": 0.089, "In 5p": 0.68}}, "structure": {"cell": {"a": 4.44, "b": 12.622, "c": 7.242}, "sites": [["Mg", "4d", 0, 0.35, 0], ["Ag", "2a", 0, 0, 0.4954], ["Ag", "2b", 0, 0.5, 0.281], ["Ag", "4d", 0, 0.1539, 0.7833], ["Ag", "4d", 0, 0.1961, 0.2858], ["Ag", "4d", 0, 0.3462, 0.5645], ["In", "2a", 0, 0, 0.0882]], "relaxed_in": "r²SCAN", "starting_structure": "a calculated one from the Alexandria database"}, "ground_state": {"method": "r²SCAN", "program": "our DFT code", "energy_above_hull_meV_per_atom": 43, "magnetic_order": "none"}, "notes_on_the_results": {"notes": ["Within 1.5 eV of the Fermi level the density of states, per eV and atom and averaged over about 0.1 eV, is highest (0.34) at −0.55 eV. Within 1.5 eV of the Fermi level it is lowest (0.23) at the upper end of that range.", "The rest of the states lies in shells that aren't named, such as most elements' outer s, or in no orbital, as between the atoms. At the Fermi level it is so large that the named shells are a poor description. Most metals' empty p shells aren't projected on, so their neighbours' counts and shares take in part of that weight."]}, "run_times": {"this_property": ["Our DFT code, r²SCAN single point with density of states (11 atoms, 9×9×9 k-mesh, 16×16×16 k-mesh for the density of states): 94 s on 16 vCPUs (AMD EPYC)."]}}